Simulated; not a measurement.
{"formula": "Ga(NO2)(NO3)4", "space_group": "C2", "property": "band gap", "method": {"name": "HSE06, without phonons or spin–orbit coupling, but for the values that name the coupling", "program": "dft", "known_error": ""}, "notes": ["HSE06's band edges were sought on its k-mesh, at points where the ground state's bands lie at or near their edges, and where its own levels pointed to a narrower gap. So a place that symmetry doesn't fix is usually taken from those bands, and is only rough.", "Coordinates of k are in the reciprocal axes of the conventional cell."], "structure": {"cell": {"a": 13.038, "b": 5.726, "c": 8.791, "beta": 132.31}, "sites": [["Ga", "2a", 0, -0.0146, 0], ["N", "2b", 0, 0.8546, 0.5], ["N", "4c", 0.1323, 0.7071, 0.9728], ["N", "4c", 0.169, 0.2987, 0.3229], ["O", "2b", 0, 0.0497, 0.5], ["O", "2b", 0, 0.6596, 0.5], ["O", "4c", 0.0478, 0.8709, 0.8418], ["O", "4c", 0.065, 0.3261, 0.2967], ["O", "4c", 0.159, 0.1762, 0.1857], ["O", "4c", 0.1453, 0.7008, 0.1288], ["O", "4c", 0.1898, 0.5804, 0.9424], ["O", "4c", 0.2166, 0.8776, 0.5344]], "relaxed_in": "r²SCAN+rVV10", "starting_structure": "a measured one from the Crystallography Open Database"}, "values": {"band_gap_eV": 3.72, "gap_type": "direct", "valence_top_at": "near k = (0.86, 0, −0.67)", "conduction_bottom_at": "near k = (0.86, 0, −0.67)", "least_direct_gap_eV": 3.72, "band_gap_with_spin_orbit_eV": 3.72}, "ground_state": {"method": "r²SCAN+rVV10", "program": "dft", "energy_above_hull_meV_per_atom": 0, "band_gap_eV": 2.2, "magnetic_order": "none"}, "notes_on_the_results": {"notes": ["The conduction bands are as low at the zone-boundary point k = (1, 0, −0.5), to within 0.01 eV.", "Spin–orbit coupling doesn't change the gap in r²SCAN on this structure, and so is taken not to change HSE06's.", "The remaining notes are on the crystal's structure and ground state.", "Its volume ends 5% smaller than in the measured structure from which it began. The calculation leaves out thermal and zero-point expansion."]}, "run_times": {"this_property": ["HSE06 single point with band energies (20 atoms, 45 k-points, bands at 6 k-points): 30 s on 16 vCPUs (AMD EPYC).", "r²SCAN single point, 2 runs (20 atoms): 11 s (45 k-points) and 59 s (180 k-points) on 4 vCPUs (Intel Xeon).", "r²SCAN single point with band energies, 2 runs (20 atoms, 45 k-points): 16 s (bands at 28 k-points) and 37 s (bands at 108 k-points) on 4 vCPUs (Intel Xeon 6975P-C).", "r²SCAN+SOC single point with band energies (20 atoms, 45 k-points, with a search for the band edges over many further k-points): 35 s on 16 vCPUs (AMD EPYC).", "Together these used 26 vCPU-minutes.", "Of these, the runs added for a study of the band edges with spin–orbit coupling (methods run: r²SCAN, r²SCAN+SOC) used 18 vCPU-minutes.", "A calculation may also rest on runs that weren't added for it."]}}